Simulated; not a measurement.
{"formula": "MgSO4", "space_group": "I4_1/amd", "property": "refractive index and optical absorption", "method": {"name": "r²SCAN by independent particles, moved to HSE06's gap, without excitons, local fields, phonons or spin–orbit coupling", "program": "dft", "known_error": "In our tests on 54 crystals with direct gaps over 1.2 eV, it missed the refractive index measured below the gap by 3% on average, while Abbe numbers were about a quarter too high, and absorption near the edge was often only half the measured."}, "notes": ["The onsets share the error of HSE06's gap. In our tests on 19 crystals other than halides to which it gave over 6 eV, HSE06 missed the measured gap, mostly an edge of absorption, by 0.65 eV on average, and was usually too narrow.", "The remaining notes are on the crystal's structure and ground state.", "The gap in r²SCAN is typically 20 to 30% too narrow, by our tests."], "structure": {"origin_choice": 2, "cell": {"a": 6.55, "c": 5.695}, "sites": [["Mg", "4a", 0, 0.75, 0.125], ["S", "4b", 0, 0.25, 0.375], ["O", "16h", 0, 0.0722, 0.2151]], "relaxed_in": "r²SCAN", "starting_structure": "a calculated one from the Open Quantum Materials Database"}, "values": {"refractive_index_at_long_wavelengths": 1.65, "electronic_permittivity": 2.71, "refractive_index_at_589_nm": 1.66, "refractive_index_at_589_nm_by_polarisation": {"across c": 1.64, "along c": 1.69}, "birefringence_at_long_wavelengths": 0.052, "birefringence_at_589_nm": 0.053, "abbe_number": 91, "onset_of_direct_absorption_at_1_per_μm_eV": 9.04, "onset_above_band_gap_eV": 1.1, "onset_of_direct_absorption_at_10_per_μm_eV": 9.75, "direct_absorption_at_589_nm_per_μm": 0, "efficiency_of_an_ideal_solar_cell_0.5_μm_thick_by_direct_absorption_percent": 0.0}, "measured": ["Measured on MgSO4 (orthorhombic, Cmcm): refractive index 1.56 (at 589 nm, single value).", "Measured on MgSO4 (phase not stated): refractive index 1.58 (powder, filler pigment).", "Measured on MgSO4 (phase not stated): refractive index 1.56 (293 K).", "Measured on MgSO4 (rhombic): refractive index 1.56 (at 589 nm).", "Measured on MgSO4 (orthorhombic): refractive index 1.56 (at 589 nm, 298 K).", "Measured on MgSO4 (phase not stated): refractive index 1.568 (at 589 nm)."], "ground_state": {"method": "r²SCAN", "program": "dft", "energy_above_hull_meV_per_atom": 73, "magnetic_order": "none"}, "notes_on_the_results": {"notes": ["Every transition is moved up by 1.19 eV, which makes the least direct gap 7.94 eV, as in HSE06. That is also its band gap.", "The transition across r²SCAN's least direct gap, at Γ, is forbidden or nearly so: its Kane energy 2|p|²/m is under 0.01 eV. The first transition at that point whose mean Kane energy is 1 eV or more lies 1.38 eV higher.", "Direct absorption that is under 1 per μm, but can still matter in a thick piece, begins at the least direct gap of 7.94 eV.", "Some polarisation reaches 1 per μm at 8.74 eV, and at 9.12 eV all of them do, a spread of 0.38 eV. By axis, it is first reached at 9.12 eV across c and 8.74 eV along c.", "Up to 15 eV, the mean ε₂, smoothed by 0.1 eV, has peaks of 3.8 at 11.6 eV, 3.9 at 12.3 eV and 3.1 at 13.8 eV.", "The remaining notes are on the crystal's structure and ground state.", "The crystal lies 73 meV per atom above another structure of this formula, a measured one (COD 2300128) in space group Cmcm."]}, "run_times": {"this_property": ["HSE06 single point with band energies (12 atoms, 45 k-points, bands at 3 k-points): 7 s on 16 vCPUs (Intel Xeon).", "r²SCAN single point with independent-particle optics (12 atoms, 5×5×5 k-mesh, 74 bands, k·p interpolation between the k-points): 53 s on 4 vCPUs (Intel Xeon).", "r²SCAN single point with independent-particle optics (12 atoms, 5×5×5 k-mesh, 1 k-point for the optics, 24 empty bands): 10 s on 4 vCPUs (Intel Xeon).", "Together these used 6.1 vCPU-minutes."]}}